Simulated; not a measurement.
{"formula": "InB3O6", "space_group": "Ibam", "property": "orbital make-up of the electronic states", "method": {"name": "r²SCAN, with Löwdin's projections of the states", "program": "our DFT code", "known_error": "In our tests on 61 crystals, our DFT code and VASP agreed within 0.05 eV on a centre and 1 point on a share nine times in ten, but another choice of orbitals often changes a share by 10 to 60% of itself, and typically moves a centre by 0.1 eV, or by 0.3 for an early metal's d and 0.7 for a metal's p."}, "notes": ["Our DFT code projects the states on free atoms' orbitals, made orthogonal by Löwdin's method, and our own script averages over energy, so counts and shares are approximate.", "A shell's centre is the mean energy of the middle 80% of its filled states, over all its element's atoms, and its marks are the means around their 10% and 90% points. Its count includes its share of the bonds, so a formally empty shell has one too.", "What a shell has below the lowest energy that is counted, as in the 2s bands of N, O and F, is left out, so its count can be short.", "Energies are from the valence-band top, and states are counted down to −12 eV, or −17 for In 5s. A shell may have gaps between its marks, so its centre is a mean and needn't be a level. Weight in a distant band can pull a mark far out, and the centre too.", "The shares of the highest filled and the lowest empty state are means over any states that are degenerate with them. Those within 0.3 eV can differ, since a flatter band nearby can outweigh that state.", "The rest of the states lies in shells that aren't named, such as most elements' outer s, or in no orbital, as between the atoms.", "These states are calculated without spin–orbit coupling, which would split In 5p.", "The remaining notes are on the crystal's structure and ground state.", "The gap in r²SCAN is typically 20 to 30% too narrow, by our tests."], "structure": {"cell": {"a": 5.938, "b": 8.257, "c": 7.543}, "sites": [["In", "4a", 0, 0, 0.25], ["B", "4b", 0.5, 0, 0.25], ["B", "8j", 0.1275, 0.3094, 0], ["O", "8j", 0.0741, 0.1517, 0], ["O", "16k", 0.158, 0.396, 0.1551]], "relaxed_in": "r²SCAN", "starting_structure": "a calculated one from the Alexandria database"}, "values": {"filled_shells": {"In 5s": {"electrons_per_atom": 0.6, "centre_eV": -5.81, "lower_mark_eV": -7.3, "upper_mark_eV": -2.9}, "In 5p": {"electrons_per_atom": 0.7, "centre_eV": -4.23, "lower_mark_eV": -6.6, "upper_mark_eV": -2.0}, "B 2p": {"electrons_per_atom": 1.1, "centre_eV": -5.77, "lower_mark_eV": -8.7, "upper_mark_eV": -2.7}, "O 2p": {"electrons_per_atom": 4.9, "centre_eV": -3.58, "lower_mark_eV": -7.8, "upper_mark_eV": -1.0}}, "shares_within_0.3_eV_of_the_valence_band_top_percent": {"O 2p": 99, "the rest": 1}, "shares_within_0.3_eV_of_the_conduction_band_bottom_percent": {"In 5s": 60, "O 2p": 10, "B 2p": 8, "In 5p": 1, "the rest": 21}, "shares_of_the_highest_filled_state_percent": {"O 2p": 99, "the rest": 1}, "shares_of_the_lowest_empty_state_percent": {"In 5s": 61, "O 2p": 8, "B 2p": 7, "the rest": 24}}, "ground_state": {"method": "r²SCAN", "program": "our DFT code", "energy_above_hull_meV_per_atom": 91, "magnetic_order": "none"}, "run_times": {"this_property": ["Our DFT code, r²SCAN single point with density of states (20 atoms, 5×5×5 k-mesh, 12×12×12 k-mesh for the density of states): 25 s on 16 vCPUs (AMD EPYC)."]}}